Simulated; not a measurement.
{"formula": "La2ZrIr3Ge4", "space_group": "P-4m2", "property": "relaxed structure and formation energy", "method": {"name": "r²SCAN", "program": "dft", "known_error": "On alloys and other crystals with few anions or none in our tests, it missed measured formation enthalpies by 0.05 eV per atom and volumes by 1.5% on average. Its competing phases and elements may have used any of our builds. Put on one zero, their energies agreed within 0.13 meV per atom in nine of ten, but about one magnetic run in fifty ended in another state."}, "notes": ["A learned potential took the relaxation's first steps, and DFT finished it. No distortion of lower symmetry was looked for, except any that an order of spins or orbitals brings, so the crystal may be unstable against one.", "The values with spin–orbit coupling rest on a further run, with no atom moved. All the others leave it out.", "The hull is built from a list of measured and predicted phases of these elements, in the same method. Most of those were relaxed by a learned potential and then loosely by DFT, which in a few left the potential's cell as it was.", "In our tests the cohesive energies of 22 transition metals missed by 0.4 eV per atom on average, and a compound carries its elements' errors in proportion.", "The states at the Fermi level are averaged over about 0.1 eV.", "A label such as Ir1 counts that element's sites, in the structure's order.", "Our list of phases has no other structure of this formula, so none was compared."], "structure": {"cell": {"a": 4.27, "c": 10.886}, "sites": [["La", "2g", 0, 0.5, 0.2655], ["Zr", "1a", 0, 0, 0], ["Ir", "1b", 0.5, 0.5, 0], ["Ir", "2g", 0, 0.5, 0.6177], ["Ge", "1c", 0.5, 0.5, 0.5], ["Ge", "1d", 0, 0, 0.5], ["Ge", "2g", 0, 0.5, 0.8463]], "relaxed_in": "r²SCAN", "before_relaxation": {"source": "a calculated one from the Alexandria database", "space_group": "P-4m2", "cell": {"a": 4.29, "c": 10.959}, "sites": [["La", "2g", 0, 0.5, 0.2647], ["Zr", "1a", 0, 0, 0], ["Ir", "1b", 0.5, 0.5, 0], ["Ir", "2g", 0, 0.5, 0.6188], ["Ge", "1c", 0.5, 0.5, 0.5], ["Ge", "1d", 0, 0, 0.5], ["Ge", "2g", 0, 0.5, 0.8467]]}}, "values": {"formation_energy_eV_per_atom": -0.853, "energy_above_hull_meV_per_atom": 82, "cohesive_energy_eV_per_atom": 5.9, "band_gap_eV": 0.0, "states_at_fermi_level_per_eV_per_atom": 0.58, "unenhanced_sommerfeld_coefficient_mJ_per_K2_per_mol_of_atoms": 1.37, "density_g_per_cm3": 10.34, "volume_Å3_per_atom": 19.85, "magnetic_order": "none", "formation_energy_with_spin_orbit_eV_per_atom": -0.85, "band_gap_with_spin_orbit_eV": 0.0, "states_at_fermi_level_with_spin_orbit_per_eV_per_atom": 0.56, "dimensions_of_bonding": 3, "is_polar": false, "nearest_neighbours_Å": {"Ir–Ge": 2.49, "Zr–Ge": 2.71, "La–Ge": 3.26}, "neighbours": {"La": "8 Ge (4 at 3.26 and 4 at 3.33 Å), 6 Ir (4 at 3.28 and 2 at 3.59 Å) and 2 Zr at 3.59 Å", "Zr": "4 Ge at 2.71 Å, 4 Ir at 3.02 Å and 4 La at 3.59 Å", "Ir1": "4 Ge at 2.71 Å, 4 Zr at 3.02 Å and 4 La at 3.59 Å", "Ir2": "5 Ge at 2.49 Å and 4 La at 3.28 Å", "Ge1 and Ge2": "4 Ir at 2.49 Å, 4 Ge at 3.02 Å and 4 La at 3.33 Å", "Ge3": "3 Ir (1 at 2.49 and 2 at 2.71 Å), 2 Zr at 2.71 Å and 4 La at 3.26 Å"}, "shortest_distances_of_other_pairs_Å": {"Ir–Ir": 3.96}, "lowest_mixture_of_other_formulas": [{"formula": "La3Ir4Ge4", "space_group": "Immm", "share_of_atoms": 0.367, "formation_energy_eV_per_atom": -0.922, "structure_is_by_analogy": true}, {"formula": "ZrIrGe", "space_group": "Pnma", "share_of_atoms": 0.3, "formation_energy_eV_per_atom": -0.968, "structure_is_from": "the Materials Project"}, {"formula": "La2IrGe3", "space_group": "P6/mmm", "share_of_atoms": 0.2, "formation_energy_eV_per_atom": -0.936, "structure_is_by_analogy": true}, {"formula": "LaIrGe2", "space_group": "Cmcm", "share_of_atoms": 0.133, "formation_energy_eV_per_atom": -0.896, "structure_is_by_analogy": true}], "energy_above_that_mixture_meV_per_atom": 82}, "notes_on_the_results": {"notes": ["The formation energy is relative to double hcp La, ω-Zr (lower in r²SCAN than its usual form), fcc Ir and diamond Ge.", "No lower state came from starting with parallel or opposed spins."]}, "run_times": {"relaxation_and_ground_state": ["The learned potential PET-MAD, first guess at the structure, which DFT may not use (10 atoms): 14 s on 4 vCPUs (Intel Xeon).", "r²SCAN single point, 9 runs (10 atoms): from 13 s (196 k-points, light settings) to 40 s (432 k-points) on 4 vCPUs (Intel Xeon), summing to 4.2 min.", "r²SCAN single point, 3 runs (20 atoms, spin-polarised, light settings): from 19 s to 34 s (both of those: 98 k-points) on 16 vCPUs, summing to 80 s.", "r²SCAN relaxation (10 atoms, 196 k-points, 5 steps): 25 s on 16 vCPUs (Intel Xeon).", "r²SCAN single point with band energies (10 atoms, 256 k-points, bands at 121 k-points): 16 s on 16 vCPUs (AMD EPYC).", "r²SCAN single point with density of states (10 atoms, 147 k-points, 1,176-point k-mesh for the density of states): 11 s on 16 vCPUs (AMD EPYC).", "r²SCAN+SOC single point with density of states (10 atoms, 147 k-points, 1,176-point k-mesh for the density of states): 40 s on 16 vCPUs (AMD EPYC).", "Together these used 63 vCPU-minutes."]}}